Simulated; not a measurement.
{"property": "XPS core-level shifts at a defect", "host": "zinc-blende GaAs", "formula": "GaAs", "space_group": "F-43m", "defect": "N on a site of As next to O on a site of As", "symbol": "N_As–O_As(+1)", "charge": 1, "series": ["Core-level shifts of N in zinc-blende GaAs", "Core-level shifts of O in zinc-blende GaAs", "Core-level shifts of the host's atoms around a guest on a site of As next to O on a site of As in zinc-blende GaAs"], "method": "Every value is calculated by DFT, and not measured, in the plane-wave PAW program VASP 6.6.1. The cell has 216 sites, on a lattice from r²SCAN in our DFT code, with one mean-value k-point, a cutoff of 410 eV, a finer grid for the density than usual and the PAW files As_GW, Ga_GW, N and O. The Ga that gets a hole has Ga_d_GW instead, whose d shell is in the valence, both with the hole and without, but not in the relaxation or the table of atoms. The start is the lowest state of this charge in an earlier search of many sites, shapes and spins, in r²SCAN and HSE06. Its relaxation is in the meta-GGA r²SCAN, as a closed shell. That state's bonds, charges and core levels are used to choose at most three atoms, within 5.5 Å of the defect. On that structure, r²SCAN, the screened hybrid HSE06 and the GGA PBEsol give each one's binding energy as the difference of two total energies (ΔSCF), without and with a whole core hole. Its electron leaves the cell, the valence electrons relax, and the atoms and the other core electrons are held. The hole has no spin, and there is no spin–orbit coupling. Such an energy holds a constant of the PAW file, so only its shift is given, from a reference in the same supercell. Our own code aligns each cell with the perfect one by its far atoms' core levels, and takes out the potential of a charged defect's images, as Kumagai and Oba's point charges (Phys. Rev. B 89, 195205) in the crystal's calculated static permittivity. Bader charges are from critic2, with the smooth valence density summed in the whole density's basins, so they can differ from all-electron ones. The warm-ups start from neutral atoms' density, which in a charged cell draws a harmless warning from VASP's mixer (BRMIX).", "definitions": "A positive shift is to a higher binding energy. It's that between two peaks of one sample, with one Fermi level, in the limit of few defects. A defect that moves the Fermi level also moves all the peaks together, which isn't counted. A charged defect's own potential is counted, with no screening by free carriers or by a nearby defect of the other sign. The initial-state part is from the Kohn–Sham core level in the ground state, and the screening part is the rest, which is negative where the electrons screen the hole better than at the reference. The final state is the one that an SCF with a closed shell reached, and there are no satellites, widths or intensities. Few atoms lie beside a dilute defect, so a shift doesn't show that its peak could be seen. A small v is a vacancy.", "lab_check": "This method missed its lab check, whose mark was a mean miss of 25%. On 36 shifts of a host's atom with one or two known bonds changed, r²SCAN's mean miss was 0.63 eV, or 56% of the measured shifts' mean size (59% in HSE06 and 52% in PBEsol). Of the 34 that were measured at 0.3 eV or more, it gave 33 the right sign and 1 almost no shift, but it gave the smaller shift of Si–H in silicon the wrong sign. All are lines of O, C, Si, Ge or As, so no metal's line was checked, and none was measured at a lone defect in a bulk crystal. They are of the same bond at a surface, at an interface or in a film, where its strain, screening and charge differ. Our shift was too large in 13 of the 14 where our defect was charged (mostly O–H), and too small in 15 of the 22 where it was neutral. On 6 shifts between two forms of a guest, mostly in heavily doped or implanted samples, r²SCAN's mean miss was 2.55 eV (89%), with every sign right. Most of that miss is from two shifts in SiO₂ between forms of opposite charge, which it made about 2.5 times too large.", "known_error": "In our tests in r²SCAN, a cell about twice as large moved 35 shifts at 16 charged defects by a mean 0.02 eV (1.5% of their mean size) and at most 0.08, and 12 shifts at 6 neutral ones by a mean 0.04 eV (6%) and at most 0.15, at a deep defect in silicon. A cutoff of 600 eV with harder PAW files for the light elements moved 20 shifts by a mean 0.01 eV (0.7%). Like atoms' core levels in the perfect cells differ by up to 0.04 eV, and mostly by under 0.01, so a shift of under 0.1 eV means little. Searching 61 defects again, with three times the random moves, found a lower state at 7 of their 183 stable charges (4%).", "notes": ["With one k-point, atoms that should be alike beside a deep defect in silicon can differ in their places and shifts, and the most shifted of them is the one given. This host's narrow gap probably gives it the same error."], "lines": [{"line": "N 1s", "atom": "N1", "which": "the defect's own N", "neighbours_in_r²SCAN": "4 Ga at 1.97 to 2.11 Å", "Bader_charge_in_r²SCAN_e": -1.34, "against": "the line of N_As(0) in the same crystal", "shift_eV": {"r²SCAN": 0.34, "HSE06": 0.35, "PBEsol": 0.31}, "agreement_between_methods": "The three methods agree on the sign. They span 0.04 eV, or 12% of their mean size.", "parts_in_r²SCAN_eV": {"initial_state": 0.34, "screening": 0.0}, "alignment_and_images_included_in_r²SCAN_eV": 0.13, "reference_sites_in_r²SCAN": [{"neighbours": "4 Ga at 2.07 Å", "Bader_charge_e": -1.34}]}, {"line": "O 1s", "atom": "O2", "which": "the defect's own O", "neighbours_in_r²SCAN": "3 Ga at 2.01 to 2.02 Å", "Bader_charge_in_r²SCAN_e": -1.17, "against": "the line of O_As(+1) in the same crystal", "note": "With the hole in the reference the far atoms feel only part of the charge that they do of a hole in the perfect crystal (73% in PBEsol). So some charge may have fallen towards that hole, or another final state may lie close by, and this shift is less sure.", "shift_eV": {"r²SCAN": -0.03, "HSE06": -0.04, "PBEsol": -0.03}, "agreement_between_methods": "The three methods agree that it's within 0.1 eV of zero. They span 0.01 eV.", "parts_in_r²SCAN_eV": {"initial_state": -0.09, "screening": 0.06}, "alignment_and_images_included_in_r²SCAN_eV": -0.03, "reference_sites_in_r²SCAN": [{"neighbours": "3 Ga at 2.02 Å", "Bader_charge_e": -1.17}]}, {"line": "Ga 2p", "atom": "Ga3", "which": "the Ga whose bonds the defect changes most, or one of several such, which is on or near a site of its own, 2.0 Å from the nearest part of the defect", "neighbours_in_r²SCAN": "1 N at 1.97 Å and 2 As at 2.45 Å", "Bader_charge_in_r²SCAN_e": 0.88, "against": "the line of Ga in the perfect crystal", "shift_eV": {"r²SCAN": 1.06, "HSE06": 1.17, "PBEsol": 0.93}, "agreement_between_methods": "The three methods agree on the sign. They span 0.24 eV, or 23% of their mean size.", "parts_in_r²SCAN_eV": {"initial_state": 0.97, "screening": 0.09}, "alignment_and_images_included_in_r²SCAN_eV": 0.1, "reference_sites_in_r²SCAN": [{"neighbours": "4 As at 2.45 Å", "Bader_charge_e": 0.67}]}], "structure_in_r²SCAN": {"shape": "One N lies on a 4-fold site of As, with 4 Ga at 1.97 to 2.11 Å. One O lies 0.52 Å from a 4-fold site of As, with 3 Ga at 2.01 to 2.02 Å. Those two atoms are 4.56 Å apart.", "largest_force_eV_per_Å": 0.02, "triplet_above_the_closed_shell_at_this_structure_and_k_point_eV": 1.28, "references": {"N_As(0)": "One N lies on a 4-fold site of As, with 4 Ga at 2.07 Å.", "O_As(+1)": "One O lies 0.49 Å from a 4-fold site of As, with 3 Ga at 2.02 Å."}, "primitive_cell_Å": ["2.8340 -2.8341 0.0000", "-2.8340 0.0000 -2.8340", "2.8340 2.8341 0.0000"], "supercell_matrix": [[3, 6, 3], [3, 0, 3], [3, 0, -3]], "nearest_image_Å": 17}, "run_times": ["r²SCAN relaxation in VASP, with core levels and a triplet's single point, 3 runs (216 atoms): 1,438 to 3,541 s each on 16 vCPUs (AMD EPYC).", "r²SCAN relaxation of the perfect cell in VASP, with core levels (216 atoms): 655 s on 16 vCPUs (AMD EPYC).", "r²SCAN single point in VASP, and its Bader charges in critic2, 4 runs (216 atoms): 820 to 1,237 s each on 16 vCPUs (AMD EPYC, Intel Xeon).", "r²SCAN single points without a core hole and with each, in VASP, from a semilocal warm-up, 6 runs (216 atoms): 730 to 2,035 s each on 16 vCPUs (AMD EPYC, Intel Xeon).", "HSE06 single point without a core hole, in VASP, from a semilocal warm-up, 6 runs (216 atoms): 1,531 to 3,657 s each on 16 vCPUs (AMD EPYC).", "HSE06 single point with a core hole, in VASP, from a semilocal warm-up, 7 runs (216 atoms): 1,613 to 3,195 s each on 16 vCPUs (AMD EPYC, Intel Xeon).", "PBEsol single points without a core hole and with each, in VASP, from a semilocal warm-up, 6 runs (216 atoms): 564 to 897 s each on 16 vCPUs (AMD EPYC).", "PBEsol single point without a core hole, in VASP, from a semilocal warm-up (216 atoms): 140 s on 16 vCPUs (Intel Xeon)."]}